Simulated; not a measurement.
{"formula": "Sr2NiPdO5", "space_group": "Cmc2_1", "property": "band gap and magnetic moments under pressure", "method": {"name": "r²SCAN+U (U = 2.4 eV on Ni), from cells of slightly less and more volume with the shape and atoms relaxed, at 0 K", "program": "dft", "known_error": "In our tests of r²SCAN on nine mostly stiff crystals without moments, the gap's dE/d ln V was on average 1.0 eV from the measured one and its dE/dP 7 meV per GPa, though a soft crystal's error per GPa can be many times that, and those tests say nothing of a magnet's slopes."}, "notes": ["The remaining notes are on the crystal's structure and ground state.", "In our tests on oxides of divalent Mn or Ni, the gap in r²SCAN with a U was mostly too narrow, by up to 1.8 eV.", "r²SCAN+U can choose the wrong magnetic order, or give one to a crystal that really has none."], "structure": {"cell": {"a": 3.249, "b": 13.791, "c": 10.681}, "sites": [["Sr", "4a", 0, 0.0905, 0], ["Sr", "4a", 0, 0.1349, 0.3591], ["Ni", "4a", 0, 0.4519, 0.2134], ["Pd", "4a", 0, 0.2186, 0.6349], ["O", "4a", 0, 0.0733, 0.6068], ["O", "4a", 0, 0.2697, 0.0152], ["O", "4a", 0, 0.3045, 0.2504], ["O", "4a", 0, 0.3644, 0.6715], ["O", "4a", 0, 0.4997, 0.3775]], "relaxed_in": "r²SCAN+U (U = 2.4 eV on Ni)", "starting_structure": "a calculated one from the Alexandria database"}, "values": {"gap_slope_with_pressure_meV_per_GPa": -23.3, "gap_slope_with_log_volume_eV": 1.94, "least_direct_gap_slope_with_log_volume_eV": 1.81, "log_moment_slope_with_log_volume": 0.1, "hydrostatic_bulk_modulus_GPa": 83.1}, "ground_state": {"method": "r²SCAN+U", "program": "dft", "energy_above_hull_meV_per_atom": 104, "band_gap_eV": 0.44, "magnetic_order": "antiferromagnetic"}, "notes_on_the_results": {"notes": ["With 2% less and more volume (steps of 0.02 in ln V), and the shape and atoms relaxed, in the same magnetic order, the pressure changes by +1.71 and −1.61 GPa, which is a bulk modulus of 83.1 GPa. Each 1% of volume changes a by 0.21%, b by 0.44% and c by 0.35%.", "The r²SCAN+U gap changes by −40 meV when squeezed and by +38 meV when stretched, so dE/d ln V is 1.94 eV and dE/dP is −23.3 meV per GPa.", "The least direct gap changes by −37 meV when squeezed and by +35 meV when stretched, so its dE/d ln V is 1.81 eV and its dE/dP is −21.8 meV per GPa.", "The integral of the spin density's size, which is 0.23 μB per atom, changes by −0.18% when squeezed and by +0.24% when stretched, so d ln m/d ln V is 0.10."]}, "run_times": {"this_property": ["r²SCAN+U relaxation in a fixed cell, 7 runs (36 atoms, 90 k-points, spin-polarised): from 2.1 min (4 steps) to 5.3 min (5 steps) on 16 vCPUs (AMD EPYC), summing to 28 min.", "r²SCAN+U single point with band energies, 3 runs (36 atoms, 90 k-points, bands at 38 k-points, spin-polarised): 82 s to 2.0 min each on 16 vCPUs (AMD EPYC), summing to 4.7 min.", "Together these used 8.8 vCPU-hours."]}}